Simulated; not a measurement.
{"material": "amorphous Hf₅₇Zr₂₃Ta₁₅Si₅ oxide", "nominal_atomic_percent": {"Hf": 18.54, "O": 67.48, "Si": 1.63, "Ta": 4.88, "Zr": 7.48}, "how_its_cells_were_made": "The learned potential PET-MAD-S 1.6 cooled 6 melts of about 100 atoms (starting temperature 4000 to 4400 K) at 88 to 96 K/ps, with its pressure corrected to DFT's, to 45% of their starting temperature, and then to 300 K in a few ps. VASP, in r²SCAN+rVV10 without spin, then relaxed each glass's atoms and volume at 0 K. Springs kept the hot anions from pairing. So fast a quench leaves more disorder than a real glass has, and the composition may really crystallise or unmix.", "cell": "Number 3 of 6. One cell's values scatter about the glass's.", "atoms_in_the_cell": {"Hf": 19, "O": 68, "Si": 2, "Ta": 4, "Zr": 8}, "structure": {"method": "A learned potential's quench, last relaxed in r²SCAN+rVV10 by our DFT code.", "cubic_cell_side_angstrom": 10.697, "positions_angstrom": {"Hf": [[2.21, 6.96, 7.24], [10.47, 5.02, 10.6], [5.51, 3.91, 3.69], [1.49, 7.1, 1.96], [1.2, 1.2, 3.06], [5.36, 0.28, 8.52], [1.01, 8.66, 9.8], [7.34, 5.74, 0.8], [9.97, 4.56, 7.04], [8.1, 7.42, 8.81], [9.01, 4.58, 3.49], [4.81, 7.6, 4.33], [1.55, 0.86, 7.27], [6.93, 5.94, 6.06], [8.13, 2.32, 9.51], [4.05, 0.81, 5.41], [1.86, 3.7, 4.96], [5.66, 1.78, 1.19], [2.69, 3.78, 1.86]], "O": [[6.3, 2.2, 8.38], [9.75, 3.18, 10.18], [9.16, 4.88, 1.45], [10.41, 1.16, 1.61], [2.81, 1.89, 4.18], [1.14, 9.64, 7.92], [10.23, 0.43, 4.01], [0.43, 6.93, 0.2], [1.62, 10.62, 10.22], [5.75, 7.59, 2.61], [8.4, 8.84, 7.31], [5.2, 10.63, 1.86], [1.07, 3.31, 3.05], [8.69, 6.04, 7.17], [3.61, 0.48, 7.42], [10.58, 6.22, 3.06], [2.63, 5.66, 1.43], [1.18, 2.21, 8.65], [1.76, 5.14, 6.51], [3.3, 7.81, 5.86], [10.39, 4.52, 5.11], [9.51, 8.91, 9.69], [8.28, 1.18, 5.51], [8.71, 3.09, 7.55], [6.52, 2.01, 2.99], [2.81, 7.89, 9.05], [9.28, 8.91, 5.08], [0.54, 8.61, 3.26], [4.57, 0.78, 10.28], [0.38, 2.18, 5.81], [3.37, 4.39, 3.82], [0.89, 7.99, 5.69], [4.28, 9.7, 4.54], [2.37, 10.24, 2.84], [8.33, 7.59, 2.02], [6.98, 3.99, 10.27], [7.43, 9.97, 3.5], [9.62, 0.79, 9.72], [8.31, 10.08, 1.04], [6.98, 7.81, 10.48], [1.41, 3.75, 0.18], [6.31, 6.63, 8.17], [4.68, 3.41, 1.8], [5.2, 2.53, 5.21], [0.49, 4.87, 8.63], [3.69, 5.76, 8.25], [4.63, 8.69, 0.28], [5.31, 8.99, 8.39], [5.33, 5.95, 10.5], [6.03, 0.39, 6.41], [6.93, 4.88, 2.56], [2.12, 8.62, 0.83], [6.4, 7.98, 5.59], [0.2, 7.43, 8.06], [3.92, 3.37, 9.4], [8.74, 5.91, 9.88], [7.45, 4.09, 5.02], [7.32, 10.67, 9.33], [10.23, 0.14, 6.71], [6.12, 4.37, 7.08], [2.0, 10.6, 5.45], [7.57, 1.75, 0.71], [9.12, 2.67, 3.4], [5.35, 5.72, 4.77], [2.7, 2.73, 6.64], [2.39, 1.63, 1.34], [8.4, 6.43, 4.51], [2.98, 7.59, 3.34]], "Si": [[8.67, 10.24, 10.16], [9.89, 1.12, 5.43]], "Ta": [[9.43, 7.68, 3.51], [10.3, 8.86, 6.85], [4.75, 7.55, 9.46], [2.15, 8.98, 4.43]], "Zr": [[5.46, 4.5, 8.98], [3.25, 10.31, 0.91], [0.64, 1.77, 10.63], [6.5, 8.99, 1.52], [7.34, 9.73, 5.5], [6.88, 2.54, 6.38], [8.41, 1.05, 2.59], [2.37, 3.9, 8.32]]}}, "density": {"method": "The volume that VASP's r²SCAN+rVV10 gave after the learned potential's quench.", "known_error": "It was 4% from the measured density (root mean square) in 45 oxide glasses and dense films.", "g_per_cm3": 8.12}, "thermal_conductivity": {"method": "Calculated by the harmonic theory of Allen and Feldman, in r²SCAN+rVV10 without spin, by our plane-wave PAW DFT code. That relaxed the cell's atoms again at its volume, to 0.003 eV/Å, and found its force constants by perturbation theory, at 500 eV and Γ. They were interpolated to 4×4×4 wavevectors, with the long-ranged forces of the Born charges. A mode's diffusivity sums its couplings to the others by the heat flux, and we gave that sum's delta function a Gaussian's standard deviation of 1.1 meV, which is four spacings of the lower half of the modes. The modes have Bose–Einstein statistics, and the structure is frozen at every temperature. Anharmonicity, the long free paths of sound waves, any electrons' heat and a film's interfaces are left out.", "known_error": "It usually reads low, and it failed its check on films. For about 55 bulk oxide glasses at room temperature, it gave a median 0.8 of the measured value, and 0.65 to 1.1 for eight in ten. About a quarter of those were measured as diffusivities, which we multiplied by our own heat capacities. For 19 oxide and nitride films the median was 0.8 too, but that range was 0.5 to 1.6, and it predicted the changes between one laboratory's films no better than assuming none. In–Zn and In–Ga–Zn oxides read 0.45 to 0.75, and no oxide of Hf or Zr could be checked. Other temperatures are nearly unchecked, and the cold values can be much lower still, as Si₃N₄'s was at 100 K.", "at_300_k_w_per_m_k": 0.878, "along_x_y_and_z_at_300_k_w_per_m_k": [0.86, 0.887, 0.887], "by_temperature_w_per_m_k": {"100 K": 0.423, "150 K": 0.594, "200 K": 0.722, "250 K": 0.813, "300 K": 0.878, "400 K": 0.959, "500 K": 1.0, "600 K": 1.03}}, "dielectric_response": {"method": "Perturbation theory in r²SCAN+rVV10 by our DFT code, on a shifted 2×2×2 mesh, with the ions' part from the harmonic modes at Γ. One soft mode can dominate that part in a cell.", "known_error": "These weren't themselves checked against measurements. In 356 oxide cells both constants were a median 2% above those of a method in VASP, whose static constant erred by about 25% against measured oxides. That one was 1.6 to 1.8 times too high for five of nine films with much La or Zr, and only 0.4 to 0.6 of the four highest measured constants, those of Nb₂O₅, SrTa₂O₆, LaLuO₃ and a bismuth borate.", "electronic_dielectric_constant": 4.46, "static_dielectric_constant": 22.1, "mean_born_charges_e": {"Hf": 5.11, "O": -2.48, "Si": 3.55, "Ta": 5.72, "Zr": 5.17}}, "run_times": ["r²SCAN+rVV10 relaxation, perturbation theory with a field and Allen–Feldman sums in our DFT code (101 atoms): 877 s on 16 vCPUs (AMD EPYC)."]}